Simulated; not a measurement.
{"formula": "HgCdCl4", "space_group": "C2/m", "property": "refractive index and optical absorption", "method": {"name": "r²SCAN+rVV10 by independent particles, moved to HSE06's gap, without excitons, local fields, phonons or spin–orbit coupling", "program": "dft", "known_error": "In our tests on 54 crystals with direct gaps over 1.2 eV, it missed the refractive index measured below the gap by 3% on average, while Abbe numbers were about a quarter too high, and absorption near the edge was often only half the measured."}, "notes": ["Local fields would lower the index and the absorption most for light polarised perpendicular to its layers. In our tests on four layered semiconductors, that index less the one within the layers was 0.2 to 0.6 too high, so a large birefringence may be half the real one, and a small one many times too small or of the wrong sign. If p, d or f levels of Hg form a band edge, spin–orbit coupling mixes them, which can brighten a weak or forbidden transition, though not one that parity forbids, and can shrink the spread between polarisations.", "The onsets share the error of HSE06's gap. In our tests on 31 oxides and halides of Zn, Cd, Ga, In, Ge, Sn or Sb, HSE06's gap was nearly always narrower than the measured one, by 0.55 eV on average.", "The remaining notes are on the crystal's structure and ground state.", "The gap of a halide in r²SCAN+rVV10 is typically 25 to 35% too narrow, by our tests."], "structure": {"cell": {"a": 13.402, "b": 3.858, "c": 6.7, "beta": 119.94}, "sites": [["Hg", "2a", 0, 0, 0], ["Cd", "2d", 0, 0.5, 0.5], ["Cl", "4i", 0.1246, 0, 0.4635], ["Cl", "4i", 0.3746, 0, 0.0464]], "relaxed_in": "r²SCAN+rVV10", "starting_structure": "a calculated one from the Alexandria database"}, "values": {"refractive_index_at_long_wavelengths": 1.94, "electronic_permittivity": 3.77, "refractive_index_at_589_nm": 1.99, "refractive_index_at_589_nm_by_polarisation": {"nearly perpendicular to the bc plane": 1.95, "at 4° from c": 2.01, "along b": 2.01}, "birefringence_at_long_wavelengths": 0.05, "birefringence_at_589_nm": 0.053, "abbe_number": 27, "onset_of_direct_absorption_at_1_per_μm_eV": 4.13, "onset_above_band_gap_eV": 0.5, "onset_of_direct_absorption_at_10_per_μm_eV": 4.71, "direct_absorption_at_589_nm_per_μm": 0, "efficiency_of_an_ideal_solar_cell_0.5_μm_thick_by_direct_absorption_percent": 0.0}, "ground_state": {"method": "r²SCAN+rVV10", "program": "dft", "energy_above_hull_meV_per_atom": 16, "magnetic_order": "none"}, "notes_on_the_results": {"notes": ["Every transition is moved up by 0.86 eV, which makes the least direct gap 3.80 eV, as in HSE06. The band gap in HSE06 is 3.63 eV, and without phonons nothing is absorbed between the two.", "The transition across r²SCAN+rVV10's least direct gap, at Γ, is forbidden or nearly so: its Kane energy 2|p|²/m is under 0.01 eV. The first transition at that point whose mean Kane energy is 1 eV or more lies 0.40 eV higher.", "Direct absorption that is under 1 per μm, but can still matter in a thick piece, begins at the least direct gap of 3.80 eV.", "Some polarisation reaches 1 per μm at 4.05 eV, and at 4.28 eV all of them do, a spread of 0.23 eV. The first polarisation lies at 4° from a and the last at 8° from c, 64° apart.", "Up to 11 eV, the mean ε₂, smoothed by 0.1 eV, has peaks of 4.1 at 6.3 eV and 5.4 at 8.6 eV.", "The remaining notes are on the crystal's structure and ground state.", "The crystal's relaxation began in space group P2_1/c with 12 atoms in the primitive cell, and ended within 0.03 Å of the higher symmetry of space group C2/m."]}, "run_times": {"this_property": ["HSE06 single point with band energies (6 atoms, 72 k-points, bands at 5 k-points): 19 s on 16 vCPUs (Intel Xeon).", "r²SCAN+rVV10 single point with independent-particle optics (6 atoms, 120 k-points, 60-point k-mesh for the optics, 62 bands, k·p interpolation between the k-points): 46 s on 4 vCPUs (Intel Xeon).", "r²SCAN+rVV10 single point with independent-particle optics (6 atoms, 120 k-points, 1 k-point for the optics, 13 empty bands): 31 s on 4 vCPUs (Intel Xeon).", "Together these used 10 vCPU-minutes."]}}